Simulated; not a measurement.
{"formula": "Cu2ZnGeS4", "space_group": "I-4", "property": "an insulator's optical gap, which is its quasiparticle gap less the exciton's binding", "method": {"name": "G₀W₀ with the Wannier–Mott model, starting from the crystal as relaxed in r²SCAN", "program": "dft", "as_run": ["Optical gap by G₀W₀, with the Wannier–Mott model in place of the Bethe–Salpeter equation, in the DFT code, from r²SCAN's states on its structure from r²SCAN. Spin–orbit coupling, phonons and the ions' screening are left out."], "by_quantity": ["optical gap: G₀W₀ and the Wannier–Mott model, for the lowest exciton, which may be dark or indirect; with the binding by the Wannier–Mott model"], "in_general": "The lowest singlet exciton's binding energy is taken off G₀W₀'s gap from r²SCAN. Spin–orbit coupling, phonons and the ions' screening are left out. The result missed 45 measured optical gaps above 3 eV by 0.4 eV on average, against HSE06's 0.8. It averaged 0.3 eV too low above 5 eV. Those tests extrapolated the basis, where this calculation takes the DFT code's correction for it, and their errors needn't hold where compact d or f levels form a band edge. The DFT code calculates the quasiparticle levels and solves the equation. Our own scripts extrapolate both in k-points, apply the DFT code's correction for the incomplete basis, subtract the binding from the gap, and use the Wannier–Mott formula for an exciton that is too wide.", "caveats": ["No parameter was fitted to measurement, but r²SCAN is G₀W₀'s usual start here because it came nearest to measured gaps in tests, which may have included this crystal."]}, "notes": ["Optical gap by G₀W₀, with the Wannier–Mott model in place of the Bethe–Salpeter equation, in the DFT code, from r²SCAN's states on its structure from r²SCAN. Spin–orbit coupling, phonons and the ions' screening are left out."], "caution": "Some of these results are doubtful; see the notes after them.", "structure": {"cell": {"a": 5.308, "c": 10.526}, "sites": [["Cu", "2a", 0, 0, 0], ["Cu", "2c", 0, 0.5, 0.25], ["Zn", "2b", 0, 0, 0.5], ["Ge", "2d", 0, 0.5, 0.75], ["S", "8g", 0.2423, 0.2501, 0.8729]], "relaxed_in": "r²SCAN", "starting_structure": "a calculated one from the Materials Cloud three-dimensional crystals database, as copied in the data set Massive Atomic Diversity"}, "values": {"optical_gap_by_G₀W₀_and_the_Wannier–Mott_model_in_eV": "1.83 (with the binding by the Wannier–Mott model)", "energy_of_the_lowest_direct_exciton_by_G₀W₀_and_the_Wannier–Mott_model_in_eV": 1.83, "excess_of_the_least_direct_gap_over_the_band_gap_by_G₀W₀_before_the_exciton_in_eV": 0, "binding_energy_of_the_exciton_that_the_optical_gap_counts_in_eV": "0.03 (by the Wannier–Mott model)", "band_gap_by_G₀W₀_before_the_exciton_in_eV": 1.86, "is_found_to_have_a_dark_or_weak_lowest_exciton_with_no_bright_line_within_0.4_eV_(counted_as_no_if_its_brightness_isn't_calculated)": false}, "notes_on_the_results": {"notes": ["Band gap by G₀W₀: 1.86 eV, direct, at Γ.", "The bands' curvature at r²SCAN's least direct gap suggests an exciton with a radius of 34 Å, too wide for the equation's k-meshes, so the equation wasn't tried. The Wannier–Mott model stands in, with r²SCAN's masses and an electronic permittivity of 8.22 by perturbation theory. It gives a binding energy of 0.03 eV. The exciton's brightness isn't calculated.", "Optical gap: 1.83 eV, with a numerical error of about 0.25 eV. That error's share from the basis isn't measured for this crystal, but is taken as 40% of G₀W₀'s correction for it, and at least 0.25 eV.", "The compact d levels of Cu and Zn converge very slowly with the basis in GW, so where they form a band edge, the gap rests on the DFT code's correction for that basis, and may be off by a few tenths of an eV. But its accuracy isn't established for Zn, where the error may be larger."], "on_the_method": {"caveats": ["The bands' curvature at r²SCAN's least direct gap suggests an exciton with a radius of 34 Å, too wide for the equation's k-meshes, so the equation wasn't tried. The Wannier–Mott model stands in, with r²SCAN's masses and an electronic permittivity of 8.22 by perturbation theory. It gives a binding energy of 0.03 eV.", "The compact d levels of Cu and Zn converge very slowly with the basis in GW, so where they form a band edge, the gap rests on the DFT code's correction for that basis, and may be off by a few tenths of an eV. But its accuracy isn't established for Zn, where the error may be larger."], "uncertainty_of_the_calculation": {"optical gap": "0.25 eV"}}}, "run_times": {"this_calculation": ["G₀W₀@r²SCAN quasiparticle energies with their ground state (8 atoms, 32 k-points, 381 bands, 100 eV screening cutoff): 27 s on 4 vCPUs (AMD EPYC).", "G₀W₀@r²SCAN quasiparticle energies with their ground state (8 atoms, 75 k-points, 381 bands, 100 eV screening cutoff): 22 s on 16 vCPUs (AMD EPYC).", "G₀W₀@r²SCAN quasiparticle energies without the basis correction, with their ground state (8 atoms, 75 k-points, 381 bands, 100 eV screening cutoff): 51 s on 4 vCPUs (AMD EPYC).", "G₀W₀@r²SCAN quasiparticle energies with the basis correction, with their ground state (8 atoms, 75 k-points, 245 bands, 100 eV screening cutoff): 49 s on 4 vCPUs (AMD EPYC).", "r²SCAN single point with band energies, 2 runs (8 atoms): 11 s (75 k-points, bands at 17 k-points) and 12 s (245 k-points, bands at 53 k-points) on 4 vCPUs (AMD EPYC).", "r²SCAN DFPT permittivity and Born charges with their ground state (8 atoms, 288 k-points, 1,152-point k-mesh for the field's response in a reduced basis, 4,800-point k-mesh for the sum of the electric susceptibility): 5.1 min on 16 vCPUs (Intel Xeon).", "Together these used 97 vCPU-minutes."]}}